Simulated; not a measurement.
{"formula": "La4BiPS2", "space_group": "P2/m", "property": "relaxed structure and formation energy", "method": {"name": "r²SCAN+rVV10", "program": "dft"}, "notes": ["A learned potential took the relaxation's first steps, and DFT finished it. No distortion of lower symmetry was looked for, except any that an order of spins or orbitals brings, so the crystal may be unstable against one.", "The values with spin–orbit coupling rest on a further run, with no atom moved. All the others leave it out.", "The hull is built from a list of measured and predicted phases of these elements, in the same method. Most of those were relaxed by a learned potential and then loosely by DFT, which in a few left the potential's cell as it was.", "Without spin–orbit coupling, which lowers free atoms of Tl, Pb, Bi and Po, the cohesive energy is too high.", "The states at the Fermi level are averaged over about 0.1 eV.", "A label such as La1 counts that element's sites, in the structure's order.", "Our list of phases has no other structure of this formula, so none was compared."], "values": {"formation_energy_eV_per_atom": -1.972, "energy_above_hull_meV_per_atom": 76, "cohesive_energy_eV_per_atom": 5.62, "band_gap_eV": 0.0, "states_at_fermi_level_per_eV_per_atom": 0.41, "unenhanced_sommerfeld_coefficient_mJ_per_K2_per_mol_of_atoms": 0.98, "density_g_per_cm3": 6.25, "volume_Å3_per_atom": 28.54, "magnetic_order": "none", "formation_energy_with_spin_orbit_eV_per_atom": -1.971, "band_gap_with_spin_orbit_eV": 0.0, "states_at_fermi_level_with_spin_orbit_per_eV_per_atom": 0.42, "dimensions_of_bonding": 3, "is_polar": false, "nearest_neighbours_Å": {"La–S": 2.94, "La–P": 3.02, "La–Bi": 3.16}, "neighbours": {"La1": "3 S (1 at 2.95 and 2 at 3.09 Å), 2 P at 3.03 Å and 1 Bi at 3.16 Å", "La2": "3 S (2 at 2.94 and 1 at 3.10 Å), 1 P at 3.02 Å, 2 Bi at 3.17 Å and 1 La at 4.00 Å [LaS₃P, with angles of 92, 94 and 174°]", "Bi": "6 La (2 at 3.16 and 4 at 3.17 Å) [octahedron, angles 86 to 94°]", "P": "6 La (2 at 3.02 and 4 at 3.03 Å)", "S1": "6 La (4 at 3.09 and 2 at 3.10 Å)", "S2": "6 La (4 at 2.94 and 2 at 2.95 Å)"}, "lowest_mixture_of_other_formulas": [{"formula": "La3PS2", "space_group": "Immm", "share_of_atoms": 0.75, "formation_energy_eV_per_atom": -2.296, "structure_is_from": "Alexandria"}, {"formula": "LaBi", "space_group": "Fm-3m", "share_of_atoms": 0.25, "formation_energy_eV_per_atom": -1.305, "structure_is_from": "the Materials Project"}], "energy_above_that_mixture_meV_per_atom": 76}, "structure": {"cell": {"a": 7.414, "b": 4.322, "c": 7.56, "beta": 109.49}, "sites": [["La", "2m", 0.2536, 0, 0.7366], ["La", "2n", 0.2658, 0.5, 0.2714], ["Bi", "1a", 0, 0, 0], ["P", "1f", 0, 0.5, 0.5], ["S", "1e", 0.5, 0.5, 0], ["S", "1g", 0.5, 0, 0.5]], "relaxed_in": "r²SCAN+rVV10", "before_relaxation": {"source": "a calculated one from the Alexandria database", "space_group": "P2/m", "cell": {"a": 7.441, "b": 4.331, "c": 7.583, "beta": 109.53}, "sites": [["La", "2m", 0.2541, 0, 0.7358], ["La", "2n", 0.2666, 0.5, 0.273], ["Bi", "1a", 0, 0, 0], ["P", "1f", 0, 0.5, 0.5], ["S", "1e", 0.5, 0.5, 0], ["S", "1g", 0.5, 0, 0.5]]}}, "notes_on_the_results": {"notes": ["Through its 2 P and 3 S, La1 shares edges with 8 La, and corners with 9 La (La–P/S–La 93 to 180°). Through its 1 P and 3 S, La2 shares edges with 5 La, and corners with 10 La (La–S/P–La 93 to 180°). That count leaves out Bi.", "The formation energy is relative to double hcp La, rhombohedral Bi, black P (measured enthalpies usually start from red P or else from white P, which lies higher) and orthorhombic S₈.", "No lower state came from starting with parallel spins."], "on_the_method": {"known_error": "On compounds with a large volume per atom in our tests, it missed measured formation enthalpies by 0.06 eV per atom and volumes by 1.7% on average. Its competing phases and elements may have used any of our builds. Put on one zero, their energies agreed within 0.13 meV per atom in nine of ten, but about one magnetic run in fifty ended in another state."}}, "run_times": {"relaxation_and_ground_state": ["The learned potential PET-MAD, first guess at the structure, which DFT may not use (8 atoms): 13 s on 4 vCPUs (AMD EPYC).", "r²SCAN+rVV10 single point, 2 runs (8 atoms): 14 s (128 k-points, light settings) and 20 s (48 k-points, spin-polarised) on 4 vCPUs (AMD EPYC).", "r²SCAN+rVV10 single point, 3 runs (8 atoms): from 6 s (128 k-points, spin-polarised, light settings) to 13 s (384 k-points) on 16 vCPUs (AMD EPYC), summing to 28 s.", "r²SCAN+rVV10 relaxation (8 atoms, 168 k-points, 5 steps): 14 s on 16 vCPUs (AMD EPYC).", "r²SCAN+rVV10 single point with band energies (8 atoms, 224 k-points, bands at 297 k-points): 16 s on 16 vCPUs (AMD EPYC).", "r²SCAN+rVV10 single point with density of states (8 atoms, 80 k-points, 640-point k-mesh for the density of states): 10 s on 16 vCPUs (AMD EPYC).", "r²SCAN+rVV10+SOC single point with density of states (8 atoms, 80 k-points, 640-point k-mesh for the density of states): 41 s on 16 vCPUs (AMD EPYC).", "Together these used 32 vCPU-minutes."]}}